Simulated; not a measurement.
{"formula": "Sb2Se3", "space_group": "Pnma", "property": "relaxed structure and ground state", "method": {"name": "PBE", "program": "dft", "in_general": "The crystal is relaxed with density functional theory in a plane-wave PAW code, using PBE, a GGA functional, with spin. DFT starts from a learned potential's guess (PET-MAD or PET-OMat) where that lies near the starting structure, and from the starting structure too where the guess goes far. A few collinear magnetic orders are tried wherever a moment survives, and the relaxation keeps the starting symmetry unless such an order lowers it. All this is at 0 K, for perfectly ordered crystals, without zero-point energy, spin–orbit coupling, a Hubbard U or long-range dispersion forces."}, "values": {"volume_Å3_per_atom": 29.93, "density_g_per_cm3": 5.33, "formation_energy_eV_per_atom": -0.261, "band_gap_eV": 0.78, "least_direct_gap_eV": 0.8, "magnetic_order": "none"}, "structure": {"cell": {"a": 12.853, "b": 4.031, "c": 11.551}, "sites": [["Sb", "4c", 0.0362, 0.25, 0.1679], ["Sb", "4c", 0.363, 0.25, 0.9631], ["Se", "4c", 0.0473, 0.25, 0.6327], ["Se", "4c", 0.2039, 0.25, 0.3092], ["Se", "4c", 0.3726, 0.25, 0.5476]], "relaxed_in": "PBE", "starting_structure": "a measured one from the Crystallography Open Database", "before_relaxation": {"space_group": "Pnma", "cell": {"a": 11.68, "b": 3.98, "c": 11.58}, "sites": [["Sb", "4c", 0.0305, 0.25, 0.172], ["Sb", "4c", 0.3522, 0.25, 0.9603], ["Se", "4c", 0.0534, 0.25, 0.6268], ["Se", "4c", 0.2132, 0.25, 0.3065], ["Se", "4c", 0.3698, 0.25, 0.5566]]}}, "measured": ["Measured at an unlisted temperature: a = 11.680 Å, b = 3.980 Å and c = 11.580 Å (Zeitschrift für anorganische und allgemeine Chemie 263, 280, 1953; COD 1537807). The relaxed volume is 11.2% larger. In the measured cell, the relaxed fractional coordinates put every atom within 0.13 Å of its measured place."], "notes_on_the_results": {"notes": ["Relaxed Sb₂Se₃: space group Pnma, 20 atoms in the primitive cell, 29.93 Å³ per atom, 5.33 g/cm³", "Neighbours: Sb1 has 6 Se (3 at 2.70 to 2.71 and 3 at 3.24 to 3.26 Å). Sb2 has 5 Se (1 at 2.62, 2 at 2.82 and 2 at 3.04 Å) [SbSe₅ square pyramid]. Se1 has 5 Sb (1 at 2.62, 2 at 3.04 and 2 at 3.24 Å). Se2 has 3 Sb (1 at 2.70 and 2 at 2.82 Å). Se3 has 3 Sb (2 at 2.71 and 1 at 3.26 Å, the nearest two 96° apart).", "The strongest bonds, judged by their lengths, form chains, and the shortest contact between those is Sb–Se at 3.26 Å.", "Formation energy: −0.261 eV per atom, from rhombohedral Sb (space group R-3m) and trigonal Se (space group P3_121).", "Magnetism: no moments survive from a start with parallel spins.", "Band gap (PBE): 0.78 eV, indirect, from a point near k = (0, 0, 0.18) to a point near k = (0, 0, 0.32). At their nearest, the two edges' k-points lie 0.07 Å⁻¹ apart. The least direct gap is 0.80 eV, at a point near k = (0, 0, 0.25). Here k is in the reciprocal axes of the conventional cell."]}, "run_times": {"this_calculation": ["PBE single point (20 atoms, 20 k-points, spin-polarised): 42 s on 4 vCPUs (Intel Xeon).", "PBE relaxation (20 atoms, 20 k-points, 11 steps): 2.7 min on 4 vCPUs (Intel Xeon).", "PBE relaxation, 2 runs (20 atoms): 38 s (84 k-points, 2 steps) and 67 s (32 k-points, 8 steps) on 16 vCPUs.", "PBE single point with band energies (20 atoms, 40 k-points, bands at 78 k-points): 47 s on 16 vCPUs (Intel Xeon).", "PBE single point with band energies (20 atoms, 40 k-points, bands at 13 k-points): 34 s on 4 vCPUs (Intel Xeon).", "Together these used 56 vCPU-minutes."]}}